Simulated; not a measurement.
{"formula": "EuTaO4", "space_group": "C2/c", "property": "infrared spectrum", "method": {"name": "r²SCAN, from the harmonic vibrations at Γ and the Born charges, with those charges from Berry phases, and with the electronic permittivity in HSE06", "program": "dft", "known_error": "In our tests of r²SCAN on 200 measured infrared and Raman lines of 41 crystals, half of the frequencies were within 1.6% and nine in ten within 7%, soft ones worst, but no intensity was compared with a measurement; none of those tests was on a magnet."}, "notes": ["In our tests HSE06's electronic permittivity was 5% below the measured one in MnO, but 20 and 51% above it in two compounds of Eu.", "By symmetry, the optical modes are 8Ag + 10Bg, seen in Raman spectra alone; and 7Au + 8Bu, seen in infrared spectra alone.", "Only a few kinds of bond are examined in naming a mode's motion, so it may also stretch others.", "The lines are at their harmonic, transverse frequencies. Stability away from Γ wasn't calculated. Intensities are areas, averaged over directions and for a mole of the formula as it's written. A relative one has the largest as 100, and is null where symmetry forbids the line. Brackets give the direction of the field that is absorbed. Only the main shares of the kinetic energy are given.", "The values leave out spin–orbit coupling.", "The remaining notes are on the crystal's structure and ground state.", "r²SCAN puts Eu's filled 4f levels too high, which narrows the gap of a compound of divalent Eu or closes it, and its volume can be 5% too small. It also binds trivalent Eu too weakly, by about 0.6 eV for each Eu atom beyond its usual error, in our test against measurement.", "Beside the open 4f shell of trivalent Ce, Eu or Yb, the gap in r²SCAN usually opens at the 4f levels, and was 4 to 8 times too narrow in our tests on five oxides.", "r²SCAN can choose the wrong magnetic order, or give one to a crystal that really has none."], "caution": "Some of these results are doubtful; see the notes after them.", "values": {"infrared_active_lines": 15, "strongest_line_cm-1": 525, "its_intensity_km_per_mol": 1485, "total_intensity_km_per_mol": 6560, "highest_polar_longitudinal_frequency_cm-1": 831, "lines": [{"frequency_cm-1": 108, "symmetry": "Ag", "relative_intensity": null, "raman_active": true, "kinetic_energy": "Ta 59%, Eu 31%"}, {"frequency_cm-1": 111, "symmetry": "Bg", "relative_intensity": null, "raman_active": true, "kinetic_energy": "Eu 49%, Ta 48%"}, {"frequency_cm-1": 132, "symmetry": "Bg", "relative_intensity": null, "raman_active": true, "kinetic_energy": "Eu 82%, Ta 16%"}, {"frequency_cm-1": 137, "symmetry": "Au (∥ b)", "relative_intensity": 2, "raman_active": false, "kinetic_energy": "Eu 56%, Ta 39%"}, {"frequency_cm-1": 156, "symmetry": "Bu (⊥ b)", "relative_intensity": 13, "raman_active": false, "kinetic_energy": "O 46%, Ta 37%, Eu 17%"}, {"frequency_cm-1": 164, "symmetry": "Bg", "relative_intensity": null, "raman_active": true, "kinetic_energy": "Eu 47%, Ta 45%"}, {"frequency_cm-1": 168, "symmetry": "Bu (⊥ b)", "relative_intensity": 22, "raman_active": false, "kinetic_energy": "Eu 49%, Ta 27%, O 24%"}, {"frequency_cm-1": 178, "symmetry": "Ag", "relative_intensity": null, "raman_active": true, "kinetic_energy": "Eu 68%, Ta 23%"}, {"frequency_cm-1": 180, "symmetry": "Bu (⊥ b)", "relative_intensity": 29, "raman_active": false, "kinetic_energy": "O 80%, Eu 20%"}, {"frequency_cm-1": 188, "symmetry": "Bg", "relative_intensity": null, "raman_active": true, "kinetic_energy": "Ta 68%, Eu 18%", "motion": "shifts TaO₄ groups"}, {"frequency_cm-1": 191, "symmetry": "Bu (⊥ b)", "relative_intensity": 9, "raman_active": false, "kinetic_energy": "O 48%, Eu 33%, Ta 18%"}, {"frequency_cm-1": 237, "symmetry": "Ag", "relative_intensity": null, "raman_active": true, "kinetic_energy": "O 99%", "motion": "turns TaO₄ groups"}, {"frequency_cm-1": 252, "symmetry": "Au (∥ b)", "relative_intensity": 30, "raman_active": false, "kinetic_energy": "O 92%", "motion": "bends TaO₄ groups"}, {"frequency_cm-1": 280, "symmetry": "Au (∥ b)", "relative_intensity": 6, "raman_active": false, "kinetic_energy": "O 99%", "motion": "turns TaO₄ groups"}, {"frequency_cm-1": 313, "symmetry": "Bg", "relative_intensity": null, "raman_active": true, "kinetic_energy": "O 97%", "motion": "turns TaO₄ groups"}, {"frequency_cm-1": 319, "symmetry": "Ag", "relative_intensity": null, "raman_active": true, "kinetic_energy": "O 92%", "motion": "bends TaO₄ groups"}, {"frequency_cm-1": 326, "symmetry": "Bu (⊥ b)", "relative_intensity": 24, "raman_active": false, "kinetic_energy": "O 96%", "motion": "turns TaO₄ groups"}, {"frequency_cm-1": 339, "symmetry": "Ag", "relative_intensity": null, "raman_active": true, "kinetic_energy": "O 99%", "motion": "bends TaO₄ groups"}, {"frequency_cm-1": 351, "symmetry": "Bg", "relative_intensity": null, "raman_active": true, "kinetic_energy": "O 90%", "motion": "turns TaO₄ groups"}, {"frequency_cm-1": 381, "symmetry": "Bu (⊥ b)", "relative_intensity": 18, "raman_active": false, "kinetic_energy": "O 96%", "motion": "turns TaO₄ groups"}, {"frequency_cm-1": 416, "symmetry": "Bg", "relative_intensity": null, "raman_active": true, "kinetic_energy": "O 99%", "motion": "bends TaO₄ groups"}, {"frequency_cm-1": 423, "symmetry": "Au (∥ b)", "relative_intensity": 37, "raman_active": false, "kinetic_energy": "O 94%", "motion": "bends TaO₄ groups"}, {"frequency_cm-1": 431, "symmetry": "Bg", "relative_intensity": null, "raman_active": true, "kinetic_energy": "O 99%", "motion": "bends TaO₄ groups"}, {"frequency_cm-1": 467, "symmetry": "Ag", "relative_intensity": null, "raman_active": true, "kinetic_energy": "O 99%", "motion": "bends TaO₄ groups"}, {"frequency_cm-1": 522, "symmetry": "Au (∥ b)", "relative_intensity": 4, "raman_active": false, "kinetic_energy": "O 99%", "motion": "bends TaO₄ groups"}, {"frequency_cm-1": 525, "symmetry": "Bu (⊥ b)", "relative_intensity": 100, "raman_active": false, "kinetic_energy": "O 85%", "motion": "stretches Ta–O antisymmetrically"}, {"frequency_cm-1": 614, "symmetry": "Au (∥ b)", "relative_intensity": 45, "raman_active": false, "kinetic_energy": "O 96%", "motion": "stretches Ta–O antisymmetrically"}, {"frequency_cm-1": 632, "symmetry": "Bu (⊥ b)", "relative_intensity": 92, "raman_active": false, "kinetic_energy": "O 92%", "motion": "stretches Ta–O antisymmetrically"}, {"frequency_cm-1": 635, "symmetry": "Bg", "relative_intensity": null, "raman_active": true, "kinetic_energy": "O 96%", "motion": "stretches Ta–O antisymmetrically"}, {"frequency_cm-1": 644, "symmetry": "Ag", "relative_intensity": null, "raman_active": true, "kinetic_energy": "O 94%", "motion": "stretches Ta–O antisymmetrically"}, {"frequency_cm-1": 668, "symmetry": "Bg", "relative_intensity": null, "raman_active": true, "kinetic_energy": "O 93%", "motion": "stretches Ta–O antisymmetrically"}, {"frequency_cm-1": 793, "symmetry": "Au (∥ b)", "relative_intensity": 8, "raman_active": false, "kinetic_energy": "O 100%", "motion": "stretches Ta–O symmetrically"}, {"frequency_cm-1": 802, "symmetry": "Ag", "relative_intensity": null, "raman_active": true, "kinetic_energy": "O 98%", "motion": "stretches Ta–O"}]}, "structure": {"cell": {"a": 7.081, "b": 11.075, "c": 5.104, "beta": 130.32}, "sites": [["Eu", "4e", 0, 0.131, 0.25], ["Ta", "4e", 0, 0.6011, 0.25], ["O", "8f", 0.1551, 0.2904, 0.6639], ["O", "8f", 0.2373, 0.4695, 0.2049]], "relaxed_in": "r²SCAN", "starting_structure": "a calculated one from the Materials Project"}, "ground_state": {"method": "r²SCAN", "program": "dft", "energy_above_hull_meV_per_atom": 0, "magnetic_order": "ferromagnetic", "kind_of_order_is_decided_in_this_method": false}, "notes_on_the_results": {"notes": ["The second strongest line, at 632 cm⁻¹, is 92% as strong as the strongest, so a small error could make them change places.", "The Born charges, as means over directions and each element's atoms, are 4.27 for Eu, 5.89 for Ta and −2.54 for O. A line's dipole needn't follow from the mean Born charges, since their principal values run from −4.38 to −1.26 for O.", "The remaining notes are on the crystal's structure and ground state.", "Its Eu has a moment of about 6 μB, which marks it as trivalent, or nearly so. The real trivalent ion has no moment in its ground state, since its orbital moment, which is left out here, cancels its spin. r²SCAN also puts its one empty majority-spin 4f level at or just above the Fermi level, which closes any real gap or makes it far too narrow.", "The magnetic order is undecided, since the lowest states are too close to rank with confidence.", "The gap depends on the order: in r²SCAN and on the same k-points, another state, with opposed spins and no net moment, has a gap that is 0.23 eV wider."]}, "run_times": {"this_property": ["r²SCAN finite-difference Γ-point phonons with their ground state (12 atoms, 288 k-points, spin-polarised): 6.3 min on 16 vCPUs (AMD EPYC).", "r²SCAN single point with Berry-phase polarisation, 19 runs (12 atoms, 8×8×8 k-mesh, spin-polarised): 26 to 77 s each on 16 vCPUs, summing to 19 min.", "HSE06 single point (12 atoms, 48 k-points, spin-polarised): 33 s on 16 vCPUs (AMD EPYC).", "HSE06 DFPT permittivity and Born charges with their ground state (12 atoms, 48 k-points, further k-points of its own for the field's response, spin-polarised): 3.3 min on 32 vCPUs (AMD EPYC).", "Together these used 8.5 vCPU-hours."]}}